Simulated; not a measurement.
{"material": "amorphous Zr₀.₉Sr₀.₁O₁.₉ on monolayer MoTe₂", "family": "amorphous insulators on monolayer channels", "design": {"channel": "MoTe2", "host": "Zr", "guest": "Sr", "share": 0.1, "nitrogen": 0}, "what": "one periodic stack of amorphous Zr₀.₉Sr₀.₁O₁.₉ and monolayer MoTe₂, with two interfaces", "formula": "Mo12Sr5Zr42H8O93Te24", "method": "A stack is periodic, with one perfect trigonal prismatic sheet of 12 formula units between the two faces of a film of the insulator. The film was melted and quenched alone by the learned potential PET-MAD, with every mass set to 25 u, and four hydrogens on each face, which extra anions balance (two H₂O in an oxide). Restraints kept it within 21 Å, the anions apart, and each hydrogen on an anion near its face. That potential, with D3's dispersion, laid the sheet on the film and set the stack's height. Then r²SCAN+rVV10 relaxed its atoms for up to about eight steps at Γ, and r²SCAN at one other k-point lined up the sheet and the film's middle by the potentials at their atoms. The insulator's edges are medians over 6 cells of the glass alone, which PET-MAD quenched and r²SCAN relaxed. They are from PBE0 with 1/ε∞ of exact exchange, in one snapshot of PET-MAD's zero-point and 300 K vibrations. The sheet is cut from the 2H crystal, as r²SCAN+rVV10 relaxes that. Its edges are the free sheet's in HSE06, each moved as spin–orbit coupling moves r²SCAN's. The code is our DFT code, but for the crystal, the spin–orbit shifts and the glass's ε∞, which are VASP's.", "check_against_measurements": {"summary": "This method failed its check, against 20 barriers for holes by photoemission on MoS₂ and WS₂ of one or more layers. A change of insulator was 1.31 eV off (root mean square), where 0.5 was allowed and predicting no change gives 1.28. The values were 1.0 eV off, and the worst, one each of TiO₂ and ZnO, 2.5 eV. Three changes of channel on silica were 0.95 eV off, against 0.57. Six conduction edges by internal photoemission were from 0.4 eV too low to 1.4 eV too high. These figures are from before hydrogen was tethered to the anions in the melt. The channel's gap, which the barrier for electrons subtracts, is unchecked, as are the density, the permittivity and the bonds.", "properties": {}}, "caveats": ["The barriers rest on the dipoles of the film's faces, which the potential and the assumed amount of hydrogen set, and the standard errors leave that out. The potential feels no long-range field, and nothing keeps a film unpolarised. So a stack's barriers are for the film's middle, between faces whose own can differ by 2 eV. An insulator that is grown on a sheet may meet it quite differently, and its screening of the sheet's gap isn't included.", "A stack has a gap if r²SCAN gives it over 0.3 eV at its one k-point. The others are averaged in, and the mean is unsound if they are the majority.", "By our own rule, a cell is partly crystallised if its cations' strongest Bragg peak is over half a perfect crystal's. Glassy ones have 0.15 to 0.4 of it, and some lie between.", "The hybrid's gaps of these glasses can miss those of real films by about 2 eV either way. Silica's is 9.9 eV against a measured 8.9 (Afanas'ev and Stesmans, 2000).", "The quick quench leaves defects in some films, such as molecules of water, or silicon with under four anions."], "this_stack": {"electron_barrier_ev": 1.408, "hole_barrier_ev": 2.793, "r2scan_gap_at_one_k_point_ev": 1.498}, "mean_of_all_stacks": {"electron_barrier_ev": 1.732, "hole_barrier_ev": 2.469, "percent_with_a_gap": 100.0}, "partly_crystallised": false, "strongest_bragg_peak_of_the_cations": 0.21, "closest_pair_across_without_hydrogen": {"atoms": "Te–O", "angstrom": 3.16}, "hydrogens_on_no_anion": 0, "oxygens_with_two_or_more_hydrogens": 2, "quench_ps": 14.7, "structure_from_learned_potential": {"lattice_angstrom": [[12.271, 0.0, 0.0], [-6.135, 10.627, 0.0], [0.0, 0.0, 23.791]], "sites_fractional": [["Mo", 0.1494, 0.6428, 0.0628], ["Te", 0.8181, 0.312, 0.986], ["Te", 0.8128, 0.3067, 0.1365], ["Mo", 0.3142, 0.9754, 0.0602], ["Te", 0.9838, 0.6459, 0.9896], ["Te", 0.9822, 0.6422, 0.1389], ["Mo", 0.1507, 0.1445, 0.0631], ["Te", 0.8167, 0.8103, 0.9872], ["Te", 0.8149, 0.8109, 0.1385], ["Mo", 0.3165, 0.4775, 0.0629], ["Te", 0.9839, 0.144, 0.9873], ["Te", 0.9824, 0.1433, 0.1385], ["Mo", 0.4828, 0.8103, 0.0605], ["Te", 0.1494, 0.4764, 0.9874], ["Te", 0.149, 0.4765, 0.1387], ["Mo", 0.4832, 0.3134, 0.0621], ["Te", 0.1469, 0.9769, 0.9866], ["Te", 0.1513, 0.9771, 0.1379], ["Mo", 0.6491, 0.6442, 0.0624], ["Te", 0.3158, 0.3109, 0.9872], ["Te", 0.3172, 0.3117, 0.1392], ["Mo", 0.8158, 0.9772, 0.0621], ["Te", 0.4824, 0.6421, 0.9861], ["Te", 0.4827, 0.6455, 0.1378], ["Mo", 0.6503, 0.1425, 0.0596], ["Te", 0.3141, 0.8078, 0.9854], ["Te", 0.3158, 0.81, 0.1359], ["Mo", 0.8148, 0.4764, 0.063], ["Te", 0.4824, 0.1464, 0.9858], ["Te", 0.4837, 0.1425, 0.1331], ["Mo", 0.9829, 0.8115, 0.0638], ["Te", 0.6501, 0.478, 0.9863], ["Te", 0.6495, 0.4787, 0.1381], ["Mo", 0.9826, 0.31, 0.0627], ["Te", 0.6502, 0.9761, 0.9846], ["Te", 0.6478, 0.9766, 0.1362], ["Zr", 0.3593, 0.1104, 0.8098], ["O", 0.7393, 0.3186, 0.6126], ["O", 0.9702, 0.0189, 0.5494], ["O", 0.4827, 0.2174, 0.6503], ["O", 0.9432, 0.594, 0.6304], ["O", 0.5846, 0.9443, 0.4851], ["O", 0.3037, 0.9524, 0.3437], ["Zr", 0.31, 0.778, 0.3253], ["O", 0.4651, 0.3987, 0.7252], ["O", 0.5718, 0.0032, 0.7072], ["Sr", 0.1249, 0.038, 0.3651], ["O", 0.7899, 0.7444, 0.668], ["Zr", 0.4516, 0.045, 0.3941], ["O", 0.3794, 0.658, 0.328], ["O", 0.504, 0.8162, 0.8066], ["O", 0.8463, 0.9729, 0.6376], ["O", 0.7273, 0.421, 0.5181], ["O", 0.032, 0.1869, 0.3937], ["O", 0.2423, 0.361, 0.2987], ["O", 0.1904, 0.6311, 0.5048], ["O", 0.8942, 0.9202, 0.3218], ["O", 0.966, 0.8072, 0.7503], ["Zr", 0.7674, 0.2475, 0.5295], ["O", 0.341, 0.1224, 0.425], ["Zr", 0.5795, 0.6286, 0.457], ["O", 0.4318, 0.2928, 0.3379], ["O", 0.8979, 0.5654, 0.8669], ["Zr", 0.3256, 0.2552, 0.6766], ["O", 0.422, 0.6469, 0.4559], ["O", 0.3103, 0.1154, 0.7264], ["O", 0.3911, 0.967, 0.6163], ["Zr", 0.909, 0.3865, 0.65], ["O", 0.3111, 0.6884, 0.6631], ["O", 0.9308, 0.4033, 0.5516], ["Zr", 0.9977, 0.8801, 0.504], ["Zr", 0.4451, 0.7022, 0.6126], ["O", 0.9018, 0.9466, 0.4483], ["O", 0.3307, 0.9251, 0.7553], ["O", 0.5832, 0.653, 0.6014], ["O", 0.4927, 0.4674, 0.4992], ["Zr", 0.0373, 0.1366, 0.6144], ["O", 0.5019, 0.565, 0.8231], ["O", 0.4901, 0.5151, 0.2654], ["O", 0.6804, 0.7947, 0.5068], ["O", 0.0979, 0.4966, 0.6187], ["O", 0.2291, 0.1915, 0.603], ["Zr", 0.4234, 0.3242, 0.4224], ["O", 0.1539, 0.9144, 0.5483], ["Zr", 0.8475, 0.5779, 0.5602], ["O", 0.452, 0.879, 0.3897], ["Zr", 0.8966, 0.9142, 0.7119], ["Zr", 0.4352, 0.054, 0.6898], ["Zr", 0.1148, 0.4598, 0.5337], ["O", 0.4138, 0.282, 0.8345], ["O", 0.7059, 0.6326, 0.3165], ["O", 0.0579, 0.3676, 0.4571], ["Zr", 0.5297, 0.9823, 0.5589], ["O", 0.8578, 0.137, 0.4838], ["Zr", 0.0518, 0.5362, 0.779], ["O", 0.8968, 0.3316, 0.3327], ["Zr", 0.3247, 0.3586, 0.5479], ["Zr", 0.0522, 0.6864, 0.4262], ["Zr", 0.7539, 0.2881, 0.783], ["Zr", 0.5512, 0.9956, 0.7952], ["O", 0.4916, 0.5127, 0.3862], ["O", 0.7937, 0.2282, 0.7107], ["O", 0.0249, 0.8373, 0.4229], ["Zr", 0.5805, 0.4279, 0.2987], ["O", 0.1241, 0.6969, 0.8311], ["Zr", 0.7385, 0.9474, 0.4484], ["Zr", 0.1457, 0.8324, 0.7805], ["O", 0.378, 0.9569, 0.4846], ["O", 0.7659, 0.058, 0.3778], ["O", 0.7327, 0.4207, 0.3408], ["Zr", 0.9494, 0.5241, 0.3141], ["Zr", 0.8782, 0.6332, 0.7049], ["O", 0.2241, 0.7224, 0.4071], ["O", 0.7687, 0.277, 0.4452], ["O", 0.593, 0.3026, 0.2483], ["Zr", 0.0504, 0.1657, 0.4762], ["O", 0.7489, 0.6135, 0.4356], ["Sr", 0.0004, 0.2209, 0.7544], ["O", 0.6692, 0.7808, 0.3916], ["O", 0.2398, 0.5583, 0.7705], ["O", 0.716, 0.0963, 0.5842], ["O", 0.7673, 0.1239, 0.2603], ["O", 0.5719, 0.1663, 0.5388], ["Zr", 0.5485, 0.4392, 0.7996], ["O", 0.0465, 0.4199, 0.715], ["Sr", 0.1867, 0.7498, 0.5966], ["O", 0.5402, 0.1626, 0.7693], ["Zr", 0.728, 0.263, 0.2836], ["O", 0.0556, 0.0699, 0.6935], ["O", 0.698, 0.5602, 0.7408], ["Zr", 0.7726, 0.9862, 0.3029], ["O", 0.4098, 0.8942, 0.2586], ["Zr", 0.5742, 0.3219, 0.5824], ["O", 0.9373, 0.2192, 0.6419], ["O", 0.3069, 0.5096, 0.5847], ["Zr", 0.5452, 0.6637, 0.3163], ["O", 0.695, 0.5069, 0.619], ["O", 0.3981, 0.7871, 0.5531], ["O", 0.135, 0.634, 0.303], ["Zr", 0.7425, 0.8162, 0.5875], ["Zr", 0.2987, 0.062, 0.508], ["O", 0.932, 0.3717, 0.8168], ["O", 0.2137, 0.3321, 0.6927], ["Zr", 0.8367, 0.7573, 0.3681], ["O", 0.1158, 0.2836, 0.5505], ["Zr", 0.9048, 0.2536, 0.4051], ["O", 0.5713, 0.3095, 0.4323], ["O", 0.7153, 0.125, 0.8206], ["O", 0.4074, 0.2429, 0.5315], ["O", 0.9911, 0.6802, 0.5062], ["O", 0.813, 0.0031, 0.7413], ["O", 0.576, 0.1433, 0.3347], ["Sr", 0.2477, 0.4708, 0.3882], ["Zr", 0.7444, 0.06, 0.6662], ["Zr", 0.3726, 0.776, 0.4647], ["O", 0.2013, 0.1236, 0.2722], ["O", 0.948, 0.6796, 0.3472], ["O", 0.2609, 0.3139, 0.463], ["Zr", 0.7477, 0.4382, 0.4265], ["O", 0.8572, 0.4383, 0.2468], ["O", 0.4666, 0.6196, 0.6985], ["O", 0.6041, 0.8772, 0.6175], ["O", 0.8524, 0.7478, 0.5578], ["O", 0.4513, 0.3979, 0.6174], ["Zr", 0.4277, 0.6463, 0.7783], ["Sr", 0.3902, 0.1035, 0.2656], ["O", 0.6277, 0.8322, 0.2765], ["O", 0.142, 0.0641, 0.4764], ["Zr", 0.5876, 0.5485, 0.6699], ["O", 0.0667, 0.6771, 0.7247], ["O", 0.6873, 0.3972, 0.8279], ["O", 0.9437, 0.5051, 0.4093], ["O", 0.1823, 0.9846, 0.8264], ["O", 0.8609, 0.4639, 0.7303], ["Zr", 0.2172, 0.4976, 0.6773], ["O", 0.4389, 0.0169, 0.859], ["H", 0.1358, 0.0935, 0.2444], ["H", 0.3249, 0.4148, 0.2813], ["H", 0.4813, 0.8875, 0.2464], ["H", 0.2242, 0.2749, 0.2892], ["H", 0.3864, 0.9476, 0.8836], ["H", 0.9051, 0.498, 0.8844], ["H", 0.9868, 0.6338, 0.8625], ["H", 0.7646, 0.4741, 0.8403]]}, "structure_after_r2scan": {"lattice_angstrom": [[12.271, 0.0, 0.0], [-6.135, 10.627, 0.0], [0.0, 0.0, 23.791]], "sites_fractional": [["Mo", 0.1345, 0.6467, 0.0563], ["Te", 0.7887, 0.3163, 0.9773], ["Te", 0.7846, 0.3113, 0.134], ["Mo", 0.2709, 0.9654, 0.0548], ["Te", 0.9538, 0.6498, 0.9897], ["Te", 0.9539, 0.6483, 0.1269], ["Mo", 0.1373, 0.149, 0.0567], ["Te", 0.7877, 0.8152, 0.9778], ["Te", 0.787, 0.8161, 0.1357], ["Mo", 0.2723, 0.4669, 0.057], ["Te", 0.9554, 0.1484, 0.9871], ["Te", 0.9548, 0.1476, 0.126], ["Mo", 0.4536, 0.829, 0.0555], ["Te", 0.1204, 0.4805, 0.9776], ["Te", 0.1194, 0.4811, 0.1359], ["Mo", 0.4544, 0.332, 0.0565], ["Te", 0.1192, 0.9819, 0.9772], ["Te", 0.1219, 0.981, 0.1348], ["Mo", 0.6358, 0.6493, 0.0566], ["Te", 0.2876, 0.316, 0.9779], ["Te", 0.2882, 0.3159, 0.1361], ["Mo", 0.7727, 0.9671, 0.056], ["Te", 0.4537, 0.6471, 0.9871], ["Te", 0.4539, 0.6495, 0.1263], ["Mo", 0.6343, 0.1473, 0.0542], ["Te", 0.286, 0.8127, 0.9771], ["Te", 0.286, 0.8135, 0.134], ["Mo", 0.7718, 0.4662, 0.0569], ["Te", 0.4525, 0.1506, 0.9856], ["Te", 0.4528, 0.1468, 0.1224], ["Mo", 0.9539, 0.8312, 0.057], ["Te", 0.6211, 0.4829, 0.9778], ["Te", 0.6219, 0.4834, 0.1355], ["Mo", 0.954, 0.3289, 0.0565], ["Te", 0.6206, 0.98, 0.9765], ["Te", 0.6196, 0.982, 0.1337], ["Zr", 0.3699, 0.1083, 0.8117], ["O", 0.7492, 0.3278, 0.6132], ["O", 0.9727, 0.0138, 0.546], ["O", 0.4857, 0.2164, 0.65], ["O", 0.9449, 0.5879, 0.6383], ["O", 0.5963, 0.9408, 0.4857], ["O", 0.3178, 0.9584, 0.3441], ["Zr", 0.319, 0.7849, 0.326], ["O", 0.4692, 0.3928, 0.7273], ["O", 0.582, 0.0055, 0.7073], ["Sr", 0.1338, 0.0133, 0.3653], ["O", 0.795, 0.7384, 0.6712], ["Zr", 0.4667, 0.0566, 0.3946], ["O", 0.3819, 0.6589, 0.3289], ["O", 0.5153, 0.8124, 0.8068], ["O", 0.8529, 0.9669, 0.6369], ["O", 0.7289, 0.4195, 0.5184], ["O", 0.0418, 0.1856, 0.3941], ["O", 0.2439, 0.3543, 0.3008], ["O", 0.1902, 0.6335, 0.5085], ["O", 0.8898, 0.921, 0.32], ["O", 0.978, 0.8086, 0.7512], ["Zr", 0.774, 0.2539, 0.5324], ["O", 0.343, 0.1205, 0.4245], ["Zr", 0.5836, 0.6221, 0.4569], ["O", 0.4403, 0.2915, 0.339], ["O", 0.9296, 0.562, 0.8543], ["Zr", 0.3269, 0.2511, 0.6785], ["O", 0.4254, 0.6397, 0.4594], ["O", 0.3171, 0.1117, 0.7282], ["O", 0.4026, 0.9674, 0.6174], ["Zr", 0.9131, 0.3877, 0.6565], ["O", 0.3129, 0.6866, 0.6635], ["O", 0.9378, 0.4163, 0.5509], ["Zr", 0.004, 0.8702, 0.5057], ["Zr", 0.4483, 0.7018, 0.6135], ["O", 0.8941, 0.8968, 0.4405], ["O", 0.3458, 0.9247, 0.7552], ["O", 0.5852, 0.6512, 0.6052], ["O", 0.5012, 0.4624, 0.5022], ["Zr", 0.0389, 0.1307, 0.613], ["O", 0.5047, 0.5576, 0.826], ["O", 0.4859, 0.5133, 0.2664], ["O", 0.6842, 0.7892, 0.5082], ["O", 0.0985, 0.4843, 0.6218], ["O", 0.2323, 0.1941, 0.604], ["Zr", 0.4296, 0.3196, 0.4232], ["O", 0.1612, 0.9227, 0.5547], ["Zr", 0.851, 0.5661, 0.5662], ["O", 0.4689, 0.8907, 0.39], ["Zr", 0.9061, 0.9125, 0.712], ["Zr", 0.4459, 0.0566, 0.6904], ["Zr", 0.1186, 0.4572, 0.5364], ["O", 0.416, 0.2766, 0.8372], ["O", 0.6989, 0.6326, 0.3157], ["O", 0.0634, 0.3701, 0.4581], ["Zr", 0.5388, 0.9828, 0.5597], ["O", 0.8703, 0.1247, 0.4807], ["Zr", 0.0607, 0.5334, 0.787], ["O", 0.9041, 0.3456, 0.3399], ["Zr", 0.3302, 0.3596, 0.5498], ["Zr", 0.0878, 0.6792, 0.4479], ["Zr", 0.7587, 0.2825, 0.7852], ["Zr", 0.5556, 0.9878, 0.7947], ["O", 0.4916, 0.5054, 0.3882], ["O", 0.8, 0.2267, 0.7116], ["O", 0.0836, 0.8373, 0.4362], ["Zr", 0.5827, 0.4312, 0.2985], ["O", 0.1585, 0.7045, 0.8326], ["Zr", 0.7495, 0.9401, 0.4487], ["Zr", 0.162, 0.8291, 0.7819], ["O", 0.3891, 0.9593, 0.4863], ["O", 0.7725, 0.0545, 0.3786], ["O", 0.7366, 0.4303, 0.3422], ["Zr", 0.9597, 0.5506, 0.317], ["Zr", 0.8817, 0.6299, 0.7115], ["O", 0.2462, 0.7115, 0.4087], ["O", 0.7877, 0.2849, 0.4482], ["O", 0.604, 0.31, 0.2485], ["Zr", 0.0664, 0.1711, 0.4758], ["O", 0.7481, 0.6077, 0.4343], ["Sr", 0.003, 0.2201, 0.7568], ["O", 0.6595, 0.7746, 0.3921], ["O", 0.2456, 0.5531, 0.774], ["O", 0.7263, 0.1006, 0.5846], ["O", 0.7812, 0.1375, 0.2618], ["O", 0.5808, 0.1684, 0.5401], ["Zr", 0.5514, 0.4333, 0.8022], ["O", 0.0522, 0.4215, 0.7198], ["Sr", 0.1921, 0.754, 0.5993], ["O", 0.5495, 0.1646, 0.7703], ["Zr", 0.7451, 0.2789, 0.2843], ["O", 0.065, 0.0679, 0.6915], ["O", 0.7001, 0.5557, 0.7442], ["Zr", 0.7746, 0.99, 0.3009], ["O", 0.4194, 0.8941, 0.2577], ["Zr", 0.574, 0.3211, 0.5818], ["O", 0.9432, 0.2141, 0.6444], ["O", 0.3109, 0.5105, 0.5835], ["Zr", 0.5464, 0.6679, 0.3142], ["O", 0.6933, 0.5032, 0.6198], ["O", 0.4059, 0.7876, 0.5529], ["O", 0.1437, 0.6501, 0.3041], ["Zr", 0.7465, 0.8081, 0.5882], ["Zr", 0.2999, 0.0565, 0.5072], ["O", 0.9367, 0.3593, 0.8185], ["O", 0.2209, 0.333, 0.6962], ["Zr", 0.833, 0.7567, 0.3663], ["O", 0.1182, 0.2828, 0.5511], ["Zr", 0.9096, 0.245, 0.4042], ["O", 0.576, 0.2979, 0.4321], ["O", 0.7195, 0.117, 0.8198], ["O", 0.4074, 0.2361, 0.5323], ["O", 0.0053, 0.6825, 0.5218], ["O", 0.8209, 0.0011, 0.7402], ["O", 0.5898, 0.1503, 0.3353], ["Sr", 0.253, 0.4717, 0.3883], ["Zr", 0.7528, 0.0569, 0.6663], ["Zr", 0.3983, 0.7841, 0.4631], ["O", 0.2134, 0.1194, 0.2755], ["O", 0.9513, 0.7074, 0.3367], ["O", 0.2684, 0.3141, 0.465], ["Zr", 0.7528, 0.437, 0.4272], ["O", 0.8722, 0.452, 0.2506], ["O", 0.4641, 0.6122, 0.7006], ["O", 0.6099, 0.878, 0.6178], ["O", 0.8528, 0.7382, 0.5591], ["O", 0.4521, 0.3964, 0.6196], ["Zr", 0.4326, 0.6402, 0.7814], ["Sr", 0.4062, 0.106, 0.2641], ["O", 0.6267, 0.8368, 0.275], ["O", 0.1418, 0.0584, 0.4747], ["Zr", 0.59, 0.5448, 0.6726], ["O", 0.0683, 0.6667, 0.7318], ["O", 0.6932, 0.3941, 0.8314], ["O", 0.9502, 0.5324, 0.411], ["O", 0.1985, 0.9757, 0.8312], ["O", 0.8597, 0.456, 0.7341], ["Zr", 0.2222, 0.4963, 0.6813], ["O", 0.4488, 0.013, 0.8593], ["H", 0.1484, 0.0915, 0.2475], ["H", 0.3258, 0.4087, 0.2826], ["H", 0.492, 0.8867, 0.2478], ["H", 0.2289, 0.2684, 0.2934], ["H", 0.3884, 0.9404, 0.8806], ["H", 0.9118, 0.4966, 0.882], ["H", 0.9958, 0.6395, 0.8713], ["H", 0.7686, 0.4738, 0.8396]]}, "definitions": "The barrier for holes is the channel's valence edge less the insulator's, and that for electrons is the insulator's conduction edge less the channel's. By our own rule, the glass's valence edge passes over one filled level for every 20 anions, which in oxides usually puts it 0.2 to 0.7 eV under the highest, and with nitrogen can put it further. Its conduction edge passes over up to as many empty levels that are spread over fewer than ten atoms.", "run_times": ["r²SCAN and HSE06 on the channel in our DFT code, 2 runs (3 to 12 atoms): 17 to 235 s each on 16 vCPUs (AMD EPYC, Intel Xeon).", "melt, quench and vibrations of the glass with PET-MAD, 6 runs (99 atoms): 1,407 to 3,397 s each on 4 vCPUs (AMD EPYC).", "r²SCAN relaxation of the glass in our DFT code, 6 runs (99 atoms): 95 to 653 s each on 16 vCPUs (AMD EPYC, Intel Xeon).", "levels of the glass in our DFT code, once with HSE06 and twice with dielectric-dependent PBE0, 6 runs (99 atoms): 239 to 383 s each on 16 vCPUs (AMD EPYC, Intel Xeon).", "melt and quench of the film with PET-MAD, 16 runs (148 atoms): 1,326 to 3,164 s each on 4 vCPUs (AMD EPYC, Intel Xeon).", "relaxation of the sheet on the film with PET-MAD and D3, 16 runs (184 atoms): 489 to 826 s each on 4 vCPUs (AMD EPYC).", "r²SCAN+rVV10 relaxation of the stack in our DFT code, 16 runs (184 atoms): 128 to 544 s each on 16 vCPUs (AMD EPYC, Intel Xeon)."]}